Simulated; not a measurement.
{"formula": "Bi2(SeO3)3", "space_group": "P2_1/c", "property": "point defect", "of": {"defect": "Cr on Bi's site", "site_is_one_of": [["Bi", "4e", 0.1534, 0.1377, 0.3439], ["Bi", "4e", 0.3313, 0.1332, 0.6887]]}, "method": {"name": "r²SCAN supercell at one k-point, searched from several starting structures in PBEsol, corrected for its size, and set against HSE06's band edges", "program": "VASP 6.6.1, with our DFT code for the band edges and the permittivity, and pydefect 0.10.1 for the correction", "known_error": "Twenty-nine levels of Ti to Cu, nearly all in tetrahedral semiconductors, were 0.2 eV from measured ones on average, but both in gaps of over 3.5 eV were 0.8 too high; formation energies were 0.5 eV off for Schottky and Frenkel pairs, nearly all in halides, and a like calculation of neutral oxygen vacancies was 0.8 eV off."}, "notes": ["Charges from +3 to −1 were calculated, in a supercell of 112 atoms whose images lie 9.5 Å apart. There, at one mean-value k-point, away from Γ, VASP relaxed 31 defect structures with PBEsol, and then, with r²SCAN, the best at each charge that the defect held. A relaxation stops, often at its first step in the second functional, once it is predicted to gain under 4 meV more in the first or 8 meV in the second, and that gain is counted. One that runs out of steps may have up to 50 meV left. The size correction (after Kumagai and Oba) uses a static permittivity of 15 to 26 by axis.", "The band edges are HSE06's, by our DFT code, 4.8 eV apart. Aligned by the mean electrostatic potential, HSE06's valence-band top lies 0.52 eV below r²SCAN's, and its conduction-band bottom 0.30 eV above r²SCAN's, whose gap is 3.96 eV with the supercell's settings. These values leave out spin–orbit coupling, which narrows the ground state's gap by 0.72 eV. Unless it is said below, a deep level stays put while those edges move, so its depth changes by that edge's shift.", "The remaining notes are on the crystal's structure and ground state.", "With spin–orbit coupling a gap in r²SCAN is usually too narrow, so it needn't be nearer the real one than the gap without."], "caution": "Some of these results are doubtful; see the notes after them.", "structure": {"cell": {"a": 13.543, "b": 4.735, "c": 15.402, "beta": 117.67}, "sites": [["Bi", "4e", 0.1534, 0.1377, 0.3439], ["Bi", "4e", 0.3313, 0.1332, 0.6887], ["Se", "4e", 0.0682, 0.7165, 0.1234], ["Se", "4e", 0.3293, 0.6224, 0.5185], ["Se", "4e", 0.4286, 0.5934, 0.8673], ["O", "4e", 0.0452, 0.6505, 0.7181], ["O", "4e", 0.057, 0.0506, 0.4326], ["O", "4e", 0.1567, 0.0551, 0.6827], ["O", "4e", 0.2131, 0.7039, 0.4109], ["O", "4e", 0.288, 0.6789, 0.6061], ["O", "4e", 0.2976, 0.0359, 0.293], ["O", "4e", 0.3179, 0.2377, 0.0102], ["O", "4e", 0.4127, 0.5573, 0.3395], ["O", "4e", 0.4892, 0.0337, 0.3003]], "relaxed_in": "r²SCAN", "starting_structure": "a measured one from the Crystallography Open Database"}, "values": {"stable_charges": null, "transition_levels": null, "formation_energy_with_fermi_level_at_valence_band_top_eV": null, "formation_energy_with_fermi_level_in_mid_gap_eV": null}, "ground_state": {"method": "r²SCAN", "program": "our DFT code", "energy_above_hull_meV_per_atom": 0, "magnetic_order": "none"}, "notes_on_the_results": {"notes": ["The defect's levels aren't settled, since at a charge of +1 a run didn't finish or didn't settle.", "The study goes on without counting those runs of the defect, so none of the numbers below is settled. As the Fermi level rises through the gap, the defect's charge goes from +3 to +2, then +1, then 0, then −1. (+3/+2) lies 0.44 eV above the valence-band top and 4.33 eV below the conduction-band bottom. (+2/+1) lies 0.84 eV above the valence-band top and 3.94 eV below the conduction-band bottom. (+1/0) lies 1.05 eV above the valence-band top and 3.73 eV below the conduction-band bottom. (0/−1) lies 3.35 eV above the valence-band top and 1.43 eV below the conduction-band bottom.", "At a charge of +3, it has 5 O at 1.59 to 2.03 Å, where Bi had 6 O at 2.26 to 2.60 Å (of which 1 O is now 3.34 Å away), and lies 0.9 Å off the site, and one Se atom has moved 0.8 Å away from the defect's site. At a charge of +2, with one unpaired electron and 81% of the atoms' spin on one Cr, it has 5 O at 1.59 to 1.93 Å, where Bi had 6 O at 2.26 to 2.60 Å (of which 1 O is now 3.37 Å away), and lies 0.9 Å off the site, and one Se atom has moved 0.8 Å away from the defect's site. At a charge of +1, with two unpaired electrons and 87% of the atoms' spin on one Cr, it has 5 O at 1.75 to 2.01 Å, where Bi had 6 O at 2.26 to 2.60 Å (of which 1 O is now 3.28 Å away), and lies 0.8 Å off the site. At a charge of 0, with three unpaired electrons and 96% of the atoms' spin on one Cr, it has 5 O at 1.89 to 2.03 Å, where Bi had 6 O at 2.26 to 2.60 Å (of which 1 O is now 3.09 Å away), and lies 0.6 Å off the site. At a charge of −1, with four unpaired electrons and 95% of the atoms' spin on one Cr, it has 5 O at 2.06 to 2.23 Å, where Bi had 6 O at 2.26 to 2.60 Å (of which 1 O is now 2.96 Å away), and lies 0.4 Å off the site.", "Formation energy, not settled: 1.44 eV with the Fermi level in mid-gap (−0.89 eV at the valence-band top and 0.02 eV at the conduction-band bottom), under the conditions of growth that favour the defect most, with chemical potentials, counted from the elements at 0 K, of −4.89 eV for Cr and −2.42 eV for Bi, in equilibrium with solid BiCr(SeO₃)₃ (structure by analogy). Where the energy is below zero, the defect would form until it had moved the Fermi level.", "At a charge of −1 the defect can capture a hole from the valence-band top, which frees 3.35 eV. Its luminescence isn't settled, since its levels aren't, so these numbers are only for information. The atoms then move, by 4.5 amu^½ Å in mass-weighted distance, and give 1.21 eV to phonons, so the emission peaks at 2.14 eV. Of that relaxation, 0.30 eV is the correction for the cell's size, mostly for the ions' polarisation beyond it. The motion and its forces are only those within the cell. By the forces that set off that motion, the phonons' mean energy is 56 meV, and so the Huang–Rhys factor is 22. That makes the band 0.61 eV wide at half its height in the cold, and 0.69 eV at 300 K. The two states' parabolas cross 0.95 eV up, which is the classical barrier to capture without light. Any error in HSE06's gap passes into these energies.", "At a charge of +1 and −1 at least one starting structure didn't settle, or rearranged the whole cell, and is left out. It didn't settle on every site, so a lower one may have been missed. Where Cr has a partly filled d or f shell, its levels are less sure, since r²SCAN misplaces such a shell.", "Places off the site weren't searched at a charge of +3, and so small an ion may lie lower at one. Only the nearest neighbours are listed, so longer bonds may be left out.", "The remaining notes are on the crystal's structure and ground state.", "The ground state's band edges weren't searched for again with spin–orbit coupling, so its gap with that may be too wide.", "Without spin–orbit coupling, a wide gap in r²SCAN of an oxide of Bi is typically within about 10% of the measured edge of absorption."]}, "run_times": {"this_property": ["Our DFT code, HSE06 single point with band energies (56 atoms, 8 k-points, bands at 5 k-points): 7.0 min on 32 vCPUs (AMD EPYC).", "Our DFT code, r²SCAN single point with band energies (56 atoms, 30 k-points, bands at 4 k-points): 17 s on 16 vCPUs (AMD EPYC).", "Our DFT code, r²SCAN DFPT Γ-point phonons, permittivity and Born charges with their ground state (56 atoms, 15 k-points, further k-points of its own for the field's response): 7.0 min on 16 vCPUs (AMD EPYC).", "pydefect, finite-size charge corrections, 24 runs: 2 to 4 s each on 4 vCPUs, summing to 70 s.", "Its runs, timed or not, include those on the perfect crystal, and any on an element, but not those behind its hull of competing phases."]}}